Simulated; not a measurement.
{"formula": "Cs2AuBrF8", "space_group": "Immm", "property": "Mössbauer parameters", "of": {"nucleus": "197Au"}, "method": {"name": "r²SCAN", "program": "dft", "known_error": "Those of linear gold(I) were 11 to 38% too small, and those of square-planar gold(III) up to 1.9 mm/s off, most of all where the measured one is near zero."}, "notes": ["Spin–orbit coupling is left out, which can move the gradients at and beside Au. In our tests it moved some heavy elements' by next to nothing, and Bi's in Bi₂Se₃ by over half.", "The remaining notes are on the crystal's structure and ground state.", "In our tests on compounds of Rh, Ir, Pd, Pt or Au with oxygen or a halogen, the gap in r²SCAN was typically 30 to 50% narrower than HSE06's, which may itself be too wide."], "structure": {"cell": {"a": 5.413, "b": 6.723, "c": 12.59}, "sites": [["Cs", "4i", 0, 0, 0.2179], ["Au", "2b", 0, 0.5, 0.5], ["Br", "2d", 0.5, 0, 0.5], ["F", "4g", 0, 0.2155, 0], ["F", "4j", 0.5, 0, 0.3472], ["F", "8l", 0, 0.3021, 0.3886]], "relaxed_in": "r²SCAN", "starting_structure": "a calculated one, made by putting other elements into a structure from the Materials Project or the Crystallography Open Database and relaxing it with the learned potential PET-OMat"}, "values": {"sites": {"Au": {"isomer_shift_mm_per_s": null, "quadrupole_splitting_mm_per_s": -1.61, "Vzz_1e21_V_per_m2": -14.9, "asymmetry": 0.32, "Vzz_axis": "along a"}}}, "ground_state": {"method": "r²SCAN", "program": "dft", "energy_above_hull_meV_per_atom": 0, "magnetic_order": "none"}, "notes_on_the_results": {"notes": ["The parameters are for atoms at rest. Velocities are for the γ ray of 77.3 keV. The splitting has the sign of eQVzz, for the ground level's tabulated quadrupole moment Q of +547 mb (Stone, IAEA, INDC(NDS)-0833, 2021).", "At Au the isomer shift comes out as −0.27 mm/s.", "By Löwdin's projections in the DFT code, Au's d orbitals hold 8.82 electrons, and dxy + dx²−y² − (dxz + dyz)/2 − dz² is −0.88, with z along the axis of Vzz. These counts move charge from anions to cations, so they compare only between sites with like neighbours, and to about 0.03 electron. A positive imbalance makes Vzz more positive, but uneven p orbitals, which aren't counted, often outweigh it.", "The isomer shift is against a source in Pt, from the density at the nucleus by a straight line that is fitted to the measured shifts of 12 sites. It misses those by nearly a fifth of their range, so the shift isn't given as a value."]}, "run_times": {"this_property": ["r²SCAN single point with electric field gradients (12 atoms, 160 k-points): 18 s on 4 vCPUs (Intel Xeon).", "r²SCAN single point (12 atoms, 160 k-points): 24 s on 4 vCPUs (Intel Xeon).", "Together these used 2.8 vCPU-minutes."]}}